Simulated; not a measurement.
{"formula": "BaSrAg2Te2F2", "space_group": "P4mm", "property": "self-trapping of a carrier as a small polaron", "of": {"carrier": "hole"}, "method": {"name": "r²SCAN supercell at one k-point, searched from several distortions in PBEsol, with the carrier's self-interaction avoided by taking its energy from an orbital of the distorted, neutral cell and its forces from a run with a twentieth of it", "program": "VASP 6.6.1, with our DFT code for the permittivities", "known_error": "In 34 cases in oxides and halides, of which only three were free holes, it agreed with measurement on whether a carrier traps itself."}, "notes": ["A starting distortion around a single atom was calculated for Te, Ag and F, and for no other element.", "Only a few of the crystal's bonds and sites were distorted, so a trap elsewhere isn't ruled out.", "The values leave out spin–orbit coupling.", "The remaining notes are on the crystal's structure and ground state.", "r²SCAN puts Cu's and Ag's filled d levels too high, so such a compound's gap is typically 0.6 to 1.1 eV too narrow, and can close.", "With spin–orbit coupling a gap in r²SCAN is usually too narrow, so it needn't be nearer the real one than the gap without."], "values": {"trapping_energy_eV": 0.0}, "structure": {"cell": {"a": 4.439, "c": 9.715}, "sites": [["Ag", "2c", 0.5, 0, 0], ["Ba", "1a", 0, 0, 0.3634], ["Sr", "1b", 0.5, 0.5, 0.6436], ["Te", "1a", 0, 0, 0.8091], ["Te", "1b", 0.5, 0.5, 0.1925], ["F", "2c", 0.5, 0, 0.5159]], "relaxed_in": "r²SCAN", "starting_structure": "a calculated one from the Open Quantum Materials Database"}, "ground_state": {"method": "r²SCAN", "program": "our DFT code", "energy_above_hull_meV_per_atom": 7, "magnetic_order": "none"}, "notes_on_the_results": {"notes": ["The supercell has 48 atoms, and its images lie 9.9 Å apart. In that cell, at one mean-value k-point, away from Γ, VASP relaxed seven starting distortions with PBEsol, in which none bound the hole, and then the likeliest of them with r²SCAN. In r²SCAN, at that k-point, the undistorted cell's highest filled orbital is 62% on Te and 32% on Ag, counting only what lies within spheres about the atoms.", "No self-trapped hole was found. From the likeliest starting structure it spread too far to count as localised in both functionals, even when the forces that it exerts on the atoms were artificially increased. So the trapping energy is given as 0. A large polaron, wider than the cell, isn't ruled out."]}, "run_times": {"this_property": ["Our DFT code, r²SCAN single point (8 atoms, 75 k-points): 8 s on 4 vCPUs (AMD EPYC).", "Our DFT code, r²SCAN DFPT Γ-point phonons, permittivity and Born charges with their ground state (8 atoms, 72 k-points, 200-point k-mesh for the density and further k-points of its own for the field's response): 34 s on 16 vCPUs (AMD EPYC)."]}}